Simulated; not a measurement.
{"formula": "YOs2", "space_group": "P6_3/mmc", "property": "Bader charges", "method": {"name": "r²SCAN, with Bader's analysis of the density", "program": "our DFT code", "known_error": "In our tests on over 100 crystals, our DFT code's and VASP's mean charges of an element differed by 0.01 e in the median, and by about 0.3 e at most, in perchlorates, where our DFT code's match a calculation with all the electrons."}, "notes": ["A Bader charge is not an oxidation state: in a salt it's usually smaller, and in an alloy it also counts how the atoms share the space.", "Our own script averages the atoms' charges, and gives any maximum of the density on a bond between two like atoms of a non-metal or metalloid to those atoms.", "Electrons between the atoms, as in an electride, count as an atom's unless the density has a maximum there.", "The values leave out spin–orbit coupling."], "caution": "The crystal's structure or ground state is in some doubt; see the notes after the results.", "structure": {"cell": {"a": 5.27, "c": 8.915}, "sites": [["Y", "4f", "1/3", "2/3", 0.0657], ["Os", "2a", 0, 0, 0], ["Os", "6h", 0.8289, 0.6578, 0.25]], "relaxed_in": "r²SCAN", "starting_structure": "a calculated one from the Materials Project"}, "values": {"mean_charges_e": {"Y": 1.68, "Os": -0.84}, "mean_basin_volumes_Å3": {"Y": 13.7, "Os": 20.0}}, "ground_state": {"method": "r²SCAN", "program": "our DFT code", "energy_above_hull_meV_per_atom": 0, "magnetic_order": "none"}, "notes_on_the_results": {"notes": ["The remaining notes are on the crystal's structure and ground state.", "Learned potentials relaxed some other structures of this formula and put them higher, and DFT didn't calculate them, so one may still be lower."]}, "run_times": {"this_property": ["Our DFT code, r²SCAN single point with Bader charges (12 atoms, 600 k-points): 28 s on 4 vCPUs (AMD EPYC)."]}}